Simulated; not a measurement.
{"formula": "PdSn3", "space_group": "Cmce", "property": "surface energy and work function", "of": {"face": "(0 0 1)", "terminations": ["2 Pd, with 3 Sn at 1.10 Å beneath it as cut", "3 Sn, with 3 Sn at 1.06 Å beneath it as cut"]}, "method": {"name": "r²SCAN on a slab", "program": "dft", "known_error": "In our r²SCAN tests, work functions were 0.2 eV too low on average and up to 0.7 (37 faces of 16 crystals), and five elements' mean surface energies within 21% of measurement; compounds' are untested."}, "notes": ["The surface stress is rough: in our test on one face of a metal, it went from 0.8 to 1.9 N/m with the mesh and the thickness.", "The cut breaks 19.5 Sn–Sn (2.97 to 3.64 Å) and 14.2 Pd–Sn (2.80 to 2.86 Å) bonds per nm², for the two new faces together.", "The slab's two sides differ, so its energy and stress are their means, and any pair of numbers is in the order of the terminations.", "The slab is bare and stoichiometric. A learned potential (PET-OMat) chose its cut and starting positions, from which r²SCAN relaxed it, with its middle held. A reconstruction may have been missed, and no other thickness was tried.", "The values leave out spin–orbit coupling.", "The remaining notes are on the crystal's structure and ground state.", "r²SCAN puts grey tin, the reference for Sn, about 0.1 eV per atom too far below white tin, the metal (against the real difference in Mehl et al., arXiv:2010.07168). So a metal's formation energy can be about 0.1 eV too high for each Sn atom, as our fit to measured intermetallics also finds, with a wide scatter. That changes its energy above the hull only where elemental Sn is a competing phase."], "values": {"mean_surface_energy_J_per_m2": 0.73, "work_function_eV": [4.33, 4.29], "mean_tensile_surface_stress_averaged_over_directions_N_per_m": 0.6, "outer_atoms_move_out_from_slab_middle_A": [{"Pd": -0.5}, {"Sn": {"least": -0.16, "greatest": 0.05}}]}, "structure": {"cell": {"a": 17.357, "b": 6.486, "c": 6.527}, "sites": [["Pd", "8d", 0.0854, 0, 0], ["Sn", "8f", 0, 0.161, 0.3385], ["Sn", "16g", 0.1681, 0.1694, 0.6719]], "relaxed_in": "r²SCAN", "starting_structure": "a measured one from the Crystallography Open Database", "slab": {"atoms": 32, "thickness_A": 13.1, "surface_cell": {"a": 6.49, "b": 9.26, "gamma": 110.5}}}, "ground_state": {"method": "r²SCAN", "program": "dft", "energy_above_hull_meV_per_atom": 50, "magnetic_order": "none"}, "notes_on_the_results": {"notes": ["Another cut of this face gives 0.67 J/m², as the mean of its two sides.", "Another cut of this face gives 0.73 J/m²."]}, "run_times": {"this_property": ["The learned potential PET-OMat, first guess at the structure, which DFT may not use (16 atoms): 9 s on 4 vCPUs (Intel Xeon).", "The learned potential PET-OMat, screening and relaxations of candidate slabs, 3 runs (at most 112 atoms): from 81 s (1 face) to 4.9 min (14 faces) on 16 vCPUs (AMD EPYC), summing to 7.7 min.", "r²SCAN relaxation in a fixed cell, 6 runs (cell with vacuum): from 58 s (32 atoms, 36 k-points, 5 steps) to 2.4 min (64 atoms, 12 k-points, 7 steps) on 16 vCPUs (AMD EPYC), summing to 8.7 min.", "r²SCAN single point, 10 runs: from 26 s (16 atoms, 810 k-points) to 3.1 min (64 atoms, 30 k-points, cell with vacuum) on 16 vCPUs (AMD EPYC), summing to 12 min.", "Together these used 7.5 vCPU-hours.", "These runs were for 6 cuts of its faces together."]}}